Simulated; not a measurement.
{"formula": "LaAsO3", "space_group": "P2_1/m", "property": "spin–orbit splittings at the band edges", "method": {"name": "r²SCAN with spin–orbit coupling", "program": "dft", "known_error": "In our tests on 11 semiconductors with no atom heavier than tellurium, r²SCAN's split-off energies were typically 5% under the measured ones (in Carrier and Wei, arXiv:cond-mat/0403409), while its gaps are usually too narrow, and its spin splittings have had only one test against measurement (Sakano et al., arXiv:1205.3005)."}, "notes": ["The bands, and so the gap, were made self-consistent with spin–orbit coupling, with no atom moved.", "The crystal has an inversion, which with time reversal keeps every level twofold, so no band's spins are split.", "Coordinates of k are in the reciprocal axes of the conventional cell.", "The remaining notes are on the crystal's structure and ground state.", "The gap in r²SCAN is typically 20 to 30% too narrow, by our tests."], "structure": {"cell": {"a": 4.443, "b": 5.321, "c": 6.231, "beta": 105.59}, "sites": [["La", "2e", 0.1629, 0.25, 0.2966], ["As", "2e", 0.4224, 0.25, 0.8533], ["O", "2e", 0.8272, 0.25, 0.8799], ["O", "4f", 0.3072, 0.0031, 0.6581]], "relaxed_in": "r²SCAN", "starting_structure": "a calculated one from the Materials Project"}, "values": {"r²SCAN_gap_without_the_coupling_eV": 3.18, "r²SCAN_gap_with_the_coupling_eV": 3.18, "valence_top_at": "near k = (0.5, 0.13, −0.5)", "conduction_bottom_at": "near k = (0.5, 0.22, −0.5)", "valence_spin_splitting_meV": 0, "valence_spin_splitting_coefficient_α_eV_Å": 0, "conduction_spin_splitting_meV": 0, "conduction_spin_splitting_coefficient_α_eV_Å": 0}, "ground_state": {"method": "r²SCAN", "program": "dft", "energy_above_hull_meV_per_atom": 0, "magnetic_order": "none"}, "notes_on_the_results": {"notes": ["Without the coupling, neither edge is a threefold level that lies clear of the other bands, so no split-off energy is given."]}, "run_times": {"this_property": ["r²SCAN+SOC single point with band energies (10 atoms, 60 k-points, with a search for the band edges): 74 s on 16 vCPUs (AMD EPYC)."]}}